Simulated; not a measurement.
{"formula": "Cs2SeF6", "space_group": "P-3m1", "property": "elastic stiffness", "method": {"name": "r²SCAN, from the stresses under strains of about 1% with the atoms relaxed, at 0 K", "program": "dft", "known_error": "In our tests of r²SCAN on semiconductors and insulators without moments, the bulk modulus was typically 6% from the measured one (167 crystals), and the shear modulus 4%, mostly too high (57)."}, "notes": ["The constants are the independent ones, in Voigt's notation, with x along a and y in the plane of a and b.", "The first three moduli are a polycrystal's, as Hill's means of Reuss's and Voigt's bounds, and they give the sound speeds and the Debye temperature. The hydrostatic bulk modulus is a single crystal's, in the limit of zero pressure. The minimum conductivity is Cahill's estimate of what vibrations alone would carry in the same solid fully disordered, at high temperature, and isn't the crystal's.", "An elastically stable crystal can still have unstable vibrations.", "The remaining notes are on the crystal's structure and ground state.", "The gap of a halide in r²SCAN is typically 25 to 35% too narrow, by our tests."], "values": {"bulk_modulus_GPa": 24.3, "shear_modulus_GPa": 11.8, "young_modulus_GPa": 30.5, "poisson_ratio": 0.29, "elastically_stable": true, "elastic_constants_GPa": {"C11": 45.7, "C12": 19.5, "C13": 15.7, "C33": 30.8, "C44": 12.2, "C14": -3.5}, "density_g_per_cm3": 4.45, "hydrostatic_bulk_modulus_GPa": 23.7, "bulk_modulus_bounds_GPa": [23.7, 24.9], "shear_modulus_bounds_GPa": [11.3, 12.3], "universal_anisotropy_index": 0.46, "bulk_over_shear_modulus": 2.06, "young_moduli_along_x_y_z_GPa": [32.4, 32.4, 23.2], "linear_compressibilities_along_x_y_z_per_TPa": [9.97, 9.97, 22.3], "longitudinal_sound_speed_km_per_s": 3.0, "transverse_sound_speed_km_per_s": 1.63, "mean_sound_speed_km_per_s": 1.82, "debye_temperature_K": 203, "minimum_lattice_thermal_conductivity_W_per_m_K": 0.49}, "structure": {"cell": {"a": 6.271, "c": 5.029}, "sites": [["Cs", "2d", "1/3", "2/3", 0.298], ["Se", "1a", 0, 0, 0], ["F", "6i", 0.1497, 0.8503, 0.7854]], "relaxed_in": "r²SCAN", "starting_structure": "a calculated one from the Open Quantum Materials Database"}, "ground_state": {"method": "r²SCAN", "program": "dft", "energy_above_hull_meV_per_atom": 0, "magnetic_order": "none"}, "run_times": {"this_property": ["r²SCAN relaxation in a fixed cell for the elastic constants, 4 runs (9 atoms, 150 k-points, 4 steps): 10 to 16 s each on 16 vCPUs (Intel Xeon), summing to 48 s.", "r²SCAN relaxation in a fixed cell for the elastic constants (9 atoms, 150 k-points, 3 steps): 10 s on 4 vCPUs (Intel Xeon).", "Together these used 13 vCPU-minutes."]}}